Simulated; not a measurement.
{"formula": "MgAl2Te2Se2", "space_group": "C2", "property": "effective masses", "method": {"name": "r²SCAN+rVV10 without spin–orbit coupling or phonons, as the bare bands' conductivity masses, averaged over each edge's carriers at 300 K", "program": "The DFT code and BoltzTraP2 26.3.1", "known_error": "In our tests against HSE06 with spin–orbit coupling, r²SCAN's mean masses were 8% off for the electrons of 12 semiconductors and 13% off for the holes of nine, which were mostly too light."}, "notes": ["A carrier's mass is the harmonic mean over directions.", "The distance to the next band is the least at one k-point, among the states within 0.1 eV of the edge.", "Spin–orbit coupling on its heavy atoms can change the masses markedly.", "Coordinates of k are in the reciprocal axes of the conventional cell.", "The remaining notes are on the crystal's structure and ground state.", "The gap in r²SCAN+rVV10 is typically 20 to 30% too narrow, by our tests.", "With spin–orbit coupling a gap in r²SCAN+rVV10 is usually too narrow, so it needn't be nearer the real one than the gap without."], "caution": "Some of these results are doubtful; see the notes after them.", "values": {"electron_mass_mₑ": 0.36, "electron_masses_by_direction_mₑ": {"at 3° from a": 0.27, "along b": 0.4, "at 3° from the normal to the ab plane": 0.46}, "electron_density_of_states_mass_mₑ": 0.36, "effective_density_of_conduction_states_at_300_K_per_cm3": 5.3e+18, "conduction_bottom_at": "Γ", "distance_to_the_next_conduction_band_eV": 0.57, "hole_mass_mₑ": 0.87, "hole_masses_by_direction_mₑ": {"along a": 0.31, "along b": 6.0, "normal to the ab plane": 13}, "hole_density_of_states_mass_mₑ": 3.7, "effective_density_of_valence_states_at_300_K_per_cm3": 1.8e+20, "valence_top_at": "zone-boundary point k = (0, 0, 0.5)", "distance_to_the_next_valence_band_eV": 0.23}, "structure": {"cell": {"a": 8.35, "b": 11.125, "c": 5.927, "beta": 133.2}, "sites": [["Mg", "2a", 0, 0, 0], ["Al", "2a", 0, 0.4936, 0], ["Al", "2b", 0, 0.7287, 0.5], ["Te", "4c", 0.2256, 0.3515, 0.4817], ["Se", "4c", 0.2258, 0.6212, 0.984]], "relaxed_in": "r²SCAN+rVV10", "starting_structure": "a calculated one from the Open Quantum Materials Database"}, "ground_state": {"method": "r²SCAN+rVV10", "program": "dft", "energy_above_hull_meV_per_atom": 14, "magnetic_order": "none"}, "notes_on_the_results": {"notes": ["With spin–orbit coupling the valence top is at Γ, so the holes' masses may differ from these."]}, "run_times": {"this_property": ["r²SCAN+rVV10 single point with band energies, 2 runs (7 atoms, 48 k-points): 11 s (bands at 75 k-points) and 11 s (bands at 14 k-points) on 4 vCPUs (AMD EPYC).", "r²SCAN+rVV10 single point with band energies, 4 runs (7 atoms, 48 k-points): from 13 s (bands at 320 k-points) to 35 s (bands at 292 k-points) on 16 vCPUs, summing to 95 s.", "BoltzTraP2, band interpolation and Boltzmann transport (7 atoms, 5 bands, 607 irreducible k-points): 22 s on 4 vCPUs (AMD EPYC).", "Together these used 28 vCPU-minutes."]}}